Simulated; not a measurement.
{"formula": "TlLaGeSe4", "space_group": "Pbca", "property": "point defect", "of": {"defect": "Se vacancy", "site": ["Se", "8c", 0.0932, 0.6605, 0.7031]}, "method": {"name": "r²SCAN+rVV10 supercell at one k-point, searched from several starting structures in PBEsol, corrected for its size, and set against HSE06's band edges", "program": "VASP 6.6.1, with our DFT code for the band edges and the permittivity, and pydefect 0.10.1 for the correction", "known_error": "Seven anion vacancies' levels were 0.6 eV from measured ones on average; formation energies were 0.5 eV off for Schottky and Frenkel pairs, nearly all in halides, and a like calculation of neutral oxygen vacancies was 0.8 eV off."}, "notes": ["Only the nearest neighbours are listed, so longer bonds may be left out.", "The remaining notes are on the crystal's structure and ground state.", "The gap in r²SCAN+rVV10 is typically 20 to 30% too narrow, by our tests.", "With spin–orbit coupling a gap in r²SCAN+rVV10 is usually too narrow, so it needn't be nearer the real one than the gap without."], "caution": "Some of these results are doubtful; see the notes after them.", "values": {"host_band_gap_eV": 1.99, "stable_charges": [2, 0], "further_charges_may_be_stable": true, "transition_levels": [{"charges": "+2/0", "above_valence_band_eV": 0.43, "below_conduction_band_eV": 1.56}], "formation_energy_with_fermi_level_at_valence_band_top_eV": {"+2": 0.07, "+1": 0.6, "0": 0.93}, "formation_energy_with_fermi_level_in_mid_gap_eV": 0.93, "growth_for_these_energies": {"favours_the_defect": "most", "chemical_potentials_from_elements_at_0_K_eV": {"Se": -0.65}, "in_equilibrium_with": ["elemental Ge", "solid Tl₃GeSe₃ (structure by analogy)", "solid TlLa₅Se₈ from the Materials Project"]}, "opposite_growth": {"chemical_potentials_from_elements_at_0_K_eV": {"Se": -0.02}, "in_equilibrium_with": ["solid Tl₂Ge₂Se₅ from the Materials Project", "solid LaSe₂ from the Materials Project"], "adds_to_formation_energy_eV": 0.63}}, "structure": {"cell": {"a": 7.132, "b": 19.116, "c": 11.54}, "sites": [["Tl", "8c", 0.1695, 0.1969, 0.2476], ["La", "8c", 0.2277, 0.0664, 0.8935], ["Ge", "8c", 0.2158, 0.1134, 0.5564], ["Se", "8c", 0.0331, 0.685, 0.0015], ["Se", "8c", 0.0726, 0.5844, 0.4069], ["Se", "8c", 0.0932, 0.6605, 0.7031], ["Se", "8c", 0.1232, 0.0047, 0.6411]], "relaxed_in": "r²SCAN+rVV10", "starting_structure": "a measured one from the Crystallography Open Database"}, "ground_state": {"method": "r²SCAN+rVV10", "program": "our DFT code", "energy_above_hull_meV_per_atom": 0, "magnetic_order": "none"}, "notes_on_the_results": {"notes": ["Charges from +2 to 0 were calculated, in a supercell of 112 atoms whose images lie 13.6 Å apart. There, at one mean-value k-point, away from Γ, VASP relaxed eight defect structures with PBEsol, and then, with r²SCAN+rVV10, the best at each charge that the defect held. A relaxation stops, often at its first step in the second functional, once it is predicted to gain under 4 meV more in the first or 8 meV in the second, and that gain is counted. One that runs out of steps may have up to 50 meV left. The size correction (after Kumagai and Oba) uses a static permittivity taken as 14.4 to 19.1 by axis. In our DFT code's perturbation theory with r²SCAN a polar vibration is too near zero in frequency to fix the permittivity, and that vibration is taken as real and very soft. Of three sites it is on the one that is lowest at a charge of +2, by 0.27 and 0.30 eV in PBEsol. Its other charges were started only there, and on another site its levels may differ. Of the four sites that Se has, only three were calculated.", "Aligned by the mean electrostatic potential, HSE06's valence-band top lies 0.20 eV below r²SCAN+rVV10's, and its conduction-band bottom 0.18 eV above r²SCAN+rVV10's, whose gap is 1.61 eV with the supercell's settings. These values leave out spin–orbit coupling, which narrows the ground state's gap by 0.13 eV. Unless it is said below, a deep level stays put while those edges move, so its depth changes by that edge's shift.", "The level (+2/0) takes more than one electron at once (negative U), and there the charge +1 lies 0.10 eV higher.", "At a charge of +2, one Ge atom nearby moves 1.1 Å away from the site, and then has 4 Se at 2.29 to 2.62 Å. At a charge of 0, its nearest Ge (at first 2.35 Å away) moves about 0.55 Å inwards.", "At a charge of +2 the defect can capture an electron from the conduction-band bottom, which frees 1.46 eV. Its luminescence isn't settled, since with the atoms held the charge of +1 didn't stay on the defect, so these numbers are only for information. The atoms then move, by 15.8 amu^½ Å in mass-weighted distance, and give 1.17 eV to phonons, so the emission peaks at 0.28 eV. Of that relaxation, 0.07 eV is the correction for the cell's size, mostly for the ions' polarisation beyond it. The motion and its forces are only those within the cell. By the forces that set off that motion, the phonons' mean energy is 3 meV, and so the Huang–Rhys factor is 422. That makes the band 0.13 eV wide at half its height in the cold, and 0.58 eV at 300 K. The two states' parabolas cross 0.02 eV up, which is the classical barrier to capture without light. Any error in HSE06's gap passes into these energies. This capture is at the level (+2/+1), 0.53 eV above the valence-band top and 1.46 eV below the conduction-band bottom. That isn't among the levels above, since the state at a charge of +1 misses being stable by 0.10 eV where it comes nearest. In that state, with one unpaired electron and 84% of the atoms' spin on one Ge and three Se, its nearest Ge (at first 2.35 Å away) moves about 0.2 Å inwards.", "No run was made at a negative charge, since the search stops where PBEsol shows no level of the defect's own for more electrons, so such a state isn't ruled out.", "The remaining notes are on the crystal's structure and ground state.", "The ground state's band edges weren't searched for again with spin–orbit coupling, so its gap with that may be too wide."]}, "run_times": {"this_property": ["Our DFT code, r²SCAN single point (56 atoms, 6 k-points): 1.7 min on 4 vCPUs (Intel Xeon).", "Our DFT code, r²SCAN single point (56 atoms, 30 k-points): 59 s on 16 vCPUs (Intel Xeon).", "Our DFT code, r²SCAN single point with band energies, 5 runs (56 atoms): from 33 s (6 k-points, bands at 23 k-points) to 1.8 min (6 k-points, bands at 42 k-points) on 16 vCPUs, summing to 4.8 min.", "Our DFT code, HSE06 single point with band energies (56 atoms, 4 k-points, bands at 3 k-points): 17 min on 32 vCPUs (Intel Xeon).", "Our DFT code, r²SCAN DFPT Γ-point phonons, permittivity and Born charges with their ground state (56 atoms, 12 k-points, further k-points of its own for the field's response): 16 min on 16 vCPUs (Intel Xeon).", "pydefect, finite-size charge corrections, 10 runs: 2 to 4 s each on 4 vCPUs, summing to 28 s.", "Its runs, timed or not, include those on the perfect crystal, and any on an element, but not those behind its hull of competing phases."]}}